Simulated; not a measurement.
{"formula": "UZrRh6", "space_group": "P4/mmm", "property": "optical response and colour of a metal", "method": {"name": "r²SCAN", "program": "dft", "known_error": "In our tests on 21 metals, its reflectance near 633 nm missed the measured one by 4 percentage points in the median, but by 19 to 28 in copper, TiN and AuAl₂, and in an earlier test by 38 in VN."}, "notes": ["The spectrum is that of independent particles, without local fields or spin–orbit coupling. The free electrons' damping isn't calculated, but taken as 0.1 eV. The transitions between bands are smeared by 0.1 eV, and their lifetimes, which would smooth peaks and dips, are left out.", "A reflectance is a flat surface's at normal incidence, and the colour is that of its mirror reflection in daylight. They and ε are means over polarisations. The film is free-standing and has that mean ε, and the sunlight is AM1.5G. The sphere is far smaller than the wavelength, and a value for a range is a mean over photon energy. The dip is the lowest clear local minimum from 390 to 750 nm, and its place is only rough.", "The lowest plasmon is taken as the first energy at which ε₁ rises through zero with an ε₂ under 2, or under 5 if that zero is sharp. The strongest peak of energy loss can lie far higher. Over 8 eV ε₁ often grazes zero, so the plasmon can be many eV wide, and another zero could have counted. Its energy hasn't been tested against measurement.", "The remaining notes are on the crystal's structure and ground state.", "DFT can miss strong correlation in the 5f bands of uranium, so the real states at the Fermi level may be quite different."], "values": {"unscreened_plasma_energy_of_free_electrons_eV": 4.82, "least_unscreened_plasma_energy_over_polarisations_eV": 4.45, "polarisation_of_plasmon_and_onset": "across c", "lowest_plasmon_eV": 10.7, "interband_onset_eV": null, "reflectance_percent": {"450 nm": 56, "550 nm": 47, "633 nm": 55, "650 nm": 57}, "permittivity_at_633_nm": {"ε1": -0.03, "ε2": 22}, "dip_in_reflectance": {"wavelength_nm": 540, "reflectance_percent": 46}, "interband_ε2": {"0.5 eV": 43, "0.75 eV": 42, "1 eV": 46, "1.25 eV": 44, "1.5 eV": 35, "2 eV": 20, "3 eV": 30, "5 eV": 14}, "plasmonic_quality_−ε1/ε2_at_633_nm": 0.0, "colour_CIELAB": {"L*": 75, "a*": 7, "b*": -6, "C*": 9}, "sunlight_absorbed_by_an_opaque_piece_percent": 40, "daylight_through_a_10_nm_film_percent": 23, "width_of_hyperbolic_range_eV": 0.0, "absorption_of_a_small_sphere_in_water_um2_per_um3": {"400 to 700 nm": 8.7, "700 to 1350 nm": 3.8}, "mean_interband_ε2_from_800_to_2500_nm": 43}, "structure": {"cell": {"a": 5.589, "c": 3.964}, "sites": [["U", "1a", 0, 0, 0], ["Zr", "1c", 0.5, 0.5, 0], ["Rh", "2f", 0, 0.5, 0], ["Rh", "4k", 0.2457, 0.2457, 0.5]], "relaxed_in": "r²SCAN", "starting_structure": "a guess, made by putting other elements into another crystal's structure, and relaxing or resizing it with learned potentials"}, "ground_state": {"method": "r²SCAN", "program": "dft", "energy_above_hull_meV_per_atom": 0, "magnetic_order": "none"}, "notes_on_the_results": {"notes": ["The free electrons' plasma energy is 4.82 eV (5.0 across c and 4.4 along c). The plasmon is given for light polarised across c, where the crystal conducts best. That polarisation's ε₁ first rises through zero at 0.79 eV, but with an ε₂ of 44 that is too damped to count as a plasmon. The lowest zero that is sharp, or has little loss, is the plasmon at 10.70 eV.", "Up to 8 eV, the mean ε₂ of the transitions between bands has a local peak of 35 at 3.2 eV. For light polarised across c, the ε₂ of the transitions between bands is already over 1 at 0.3 eV, the lowest energy that is looked at, so no onset is given. A clear window, in which it stays under 1 just above the plasmon, is looked for only where the plasmon lies under 5 eV.", "At 633 nm, by axis, ε is 0.90 + 21i across c and −1.9 + 25i along c. Depending on the polarisation, it reflects 53% across c and 59% along c, a contrast of 5 points by the unrounded values.", "Between 0.5 and 5 eV, a small sphere of it in water absorbs with its most prominent peak at 2.16 eV, where its cross-section for each volume is 10 μm² per μm³ and ε is 1.6 + 18i for the polarisation that absorbs most. By 5 eV that cross-section has risen further, to 37. The sphere's plasmon needs ε₁ near −3.5 and a small ε₂.", "From 1.92 eV to 2.09 eV, ε₁ is negative for one polarisation and positive for another, and that is the widest of several such stretches. But to count as hyperbolic it has to be larger in size than ε₂ in both, and no such range is 0.05 eV wide. Within that stretch it comes nearest at 1.98 eV, where ε is 1.5 + 20i across c and −1.7 + 24i along c.", "Correlation, which makes the electrons of a narrow f band heavier, is left out, so the real plasma energies are probably lower. r²SCAN misplaces the f levels of uranium, so the transitions from or to them are unreliable."]}, "run_times": {"this_property": ["r²SCAN single point with independent-particle optics (8 atoms, 448 k-points, 112-point k-mesh for the optics, 151 bands, k·p interpolation between the k-points): 1.7 min on 4 vCPUs (Intel Xeon)."]}}